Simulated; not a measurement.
{"formula": "KNd(SO4)2", "space_group": "P2_1/c", "property": "orbital make-up of the electronic states", "method": {"name": "r²SCAN, with Löwdin's projections of the states", "program": "our DFT code", "known_error": "In our tests on 61 crystals, our DFT code and VASP agreed within 0.05 eV on a centre and 1 point on a share nine times in ten, but another choice of orbitals often changes a share by 10 to 60% of itself, and typically moves a centre by 0.1 eV, or by 0.3 for an early metal's d and 0.7 for a metal's p."}, "notes": ["Our DFT code projects the states on free atoms' orbitals, made orthogonal by Löwdin's method, and our own script averages over energy, so counts and shares are approximate.", "A shell's centre is the mean energy of the middle 80% of its filled states, over all its element's atoms, and its marks are the means around their 10% and 90% points. Its count includes its share of the bonds, so a formally empty shell has one too.", "What a shell has below the lowest energy that is counted, as in the 2s bands of N, O and F, is left out, so its count can be short.", "Energies are from the valence-band top, and states are counted down to −12 eV, or −17 for K 3p. A shell may have gaps between its marks, so its centre is a mean and needn't be a level. Weight in a distant band can pull a mark far out, and the centre too.", "The shares of the highest filled and the lowest empty state are means over any states that are degenerate with them. Those within 0.3 eV can differ, since a flatter band nearby can outweigh that state.", "The rest of the states lies in shells that aren't named, such as most elements' outer s, or in no orbital, as between the atoms. Most metals' empty p shells aren't projected on, so their neighbours' counts and shares take in part of that weight.", "The d shell of Nd is wide enough to take in part of the neighbours' states, so its weight in the filled states can be too high.", "The remaining notes are on the crystal's structure and ground state.", "Nd is calculated as trivalent, with its 4f electrons held in the core, so their moment and levels are left out. Its PAW file is pslibrary's, regenerated with an added f projector that was set by agreement with VASP.", "The gap in r²SCAN is usually too narrow, but the 4f levels that are left out, above all Pr's and Tb's, can really lie inside a wide gap, and make the real one narrower still."], "structure": {"cell": {"a": 8.568, "b": 7.186, "c": 10.7, "beta": 92.56}, "sites": [["K", "4e", 0.0638, 0.1469, 0.3437], ["Nd", "4e", 0.442, 0.6695, 0.6507], ["S", "4e", 0.2223, 0.6572, 0.4089], ["S", "4e", 0.3135, 0.1661, 0.6092], ["O", "4e", 0.1017, 0.5276, 0.3686], ["O", "4e", 0.1462, 0.1419, 0.6069], ["O", "4e", 0.1939, 0.7489, 0.5302], ["O", "4e", 0.2476, 0.6988, 0.8119], ["O", "4e", 0.3604, 0.1667, 0.188], ["O", "4e", 0.3709, 0.179, 0.482], ["O", "4e", 0.3756, 0.558, 0.437], ["O", "4e", 0.4004, 0.0107, 0.6767]], "relaxed_in": "r²SCAN", "starting_structure": "a measured one from the Crystallography Open Database"}, "values": {"filled_shells": {"K 3p": {"electrons_per_atom": 6.0, "centre_eV": -10.51, "lower_mark_eV": -10.6, "upper_mark_eV": -10.4}, "Nd 5d": {"electrons_per_atom": 1.1, "centre_eV": -3.92, "lower_mark_eV": -7.7, "upper_mark_eV": -0.9}, "S 3p": {"electrons_per_atom": 1.2, "centre_eV": -6.04, "lower_mark_eV": -6.7, "upper_mark_eV": -4.0}, "O 2p": {"electrons_per_atom": 4.9, "centre_eV": -2.74, "lower_mark_eV": -6.6, "upper_mark_eV": -0.4}}, "shares_within_0.3_eV_of_the_valence_band_top_percent": {"O 2p": 98, "Nd 5d": 1, "the rest": 1}, "shares_within_0.3_eV_of_the_conduction_band_bottom_percent": {"Nd 5d": 83, "O 2p": 6, "S 3p": 3, "the rest": 8}, "shares_of_the_highest_filled_state_percent": {"O 2p": 99, "the rest": 1}, "shares_of_the_lowest_empty_state_percent": {"Nd 5d": 84, "O 2p": 7, "S 3p": 2, "the rest": 7}}, "ground_state": {"method": "r²SCAN", "program": "our DFT code", "energy_above_hull_meV_per_atom": 0, "magnetic_order_without_4f_moments": "none"}, "notes_on_the_results": {"notes": ["The highest energy at which K 3p holds most of the states is −10.43 eV, and the next band begins 0.95 eV above that."]}, "run_times": {"this_property": ["Our DFT code, r²SCAN single point with density of states (48 atoms, 36 k-points, 336-point k-mesh for the density of states): 6.5 min on 16 vCPUs (Intel Xeon)."]}}